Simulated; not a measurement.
{"formula": "Ce6Mg23C", "space_group": "Fm-3m", "property": "magnetic ground state among collinear orders", "method": {"name": "r²SCAN", "program": "dft", "known_error": "On compounds of Ce, Yb and the actinides in our tests, it told rightly whether a magnet has a net moment or is an antiferromagnet in 29 of 41, and gave moments to 30 of 43 that have no magnetic order. Its competing phases and elements may have used any of our builds. Put on one zero, their energies agreed within 0.13 meV per atom in nine of ten, but about one magnetic run in fifty ended in another state."}, "notes": ["The moments are spins alone, and a site's is that within a sphere whose radius is about 0.4 of its atom's shortest bond.", "r²SCAN leaves the 4f electron of trivalent Ce at the Fermi level, which can make an insulator a metal. A partly filled 4f shell has several states in r²SCAN, and a calculation can end in one that is up to 0.1 eV per atom above the lowest.", "r²SCAN can give a metal moments that are too large, or that the real one lacks, and can choose the wrong order.", "The moment on Ce is the spin alone, without the orbital moment, which opposes the spin and is usually larger."], "caution": "Some of these results are doubtful; see the notes after them.", "structure": {"cell": {"a": 14.461}, "sites": [["Ce", "24e", 0.3184, 0, 0], ["Mg", "4a", 0, 0, 0], ["Mg", "24d", 0, 0.25, 0.25], ["Mg", "32f", 0.1205, 0.1205, 0.1205], ["Mg", "32f", 0.3272, 0.3272, 0.3272], ["C", "4b", 0.5, 0.5, 0.5]], "relaxed_in": "r²SCAN", "starting_structure": "a measured one from the Crystallography Open Database"}, "values": {"magnetic_order": "ferromagnetic", "kind_of_order_is_decided_in_this_method": false, "net_moment_μB_per_formula_unit": 7.28, "magnetisation_T": 0.11, "site_moments_μB": {"Ce": 0.98, "C": -0.11}, "spin_polarisation_at_fermi_level_percent": -11, "list_of_orders": [{"order": "parallel spins", "energy_meV_per_magnetic_atom": 0}, {"order": "spins opposed in 1/3 of the Ce–Ce pairs at 3.71 Å, 1/3 at 5.25 Å and 1/3 at 6.51 Å", "energy_meV_per_magnetic_atom": 2.9}, {"order": "spins opposed in none of the Ce–Ce pairs at 3.71 Å, none at 5.25 Å and half at 6.51 Å", "energy_meV_per_magnetic_atom": 3.5}, {"order": "spins opposed in half of the Ce–Ce pairs at 3.71 Å, all at 5.25 Å and none at 6.51 Å", "energy_meV_per_magnetic_atom": 5.4}]}, "ground_state": {"method": "r²SCAN", "program": "dft", "energy_above_hull_meV_per_atom": 0}, "notes_on_the_results": {"notes": ["By their coarse meshes of k-points, the list's energies can be several meV off.", "The polarisation is averaged over about 0.1 eV, and is negative since it favours the minority spin.", "The magnetic order is undecided, since the lowest states are too close to rank with confidence. One of them has opposed spins and no net moment, and the values are for another.", "This is the lowest state found from 13 collinear starts. The list's distances and energies, per Ce, are from rougher runs with fewer k-points, on the structure relaxed from parallel spins. With the full k-points, and relaxed only where that promised a gain, the best other state of short period lies 1.4 meV per Ce higher. An order that turns over less often, as with two layers up and two down, or unevenly, as with one spin in four, lies closer to parallel spins, at +1.3 meV per Ce with the full k-points, but isn't counted as the best other state. The list leaves out further states, from +5.5 up."]}}